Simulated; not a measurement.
{"formula": "Ca3BiN", "space_group": "Pm-3m", "property": "point defect", "of": {"defect": "N on Bi's site"}, "method": {"name": "HSE06 supercell at one k-point, with the atoms held where r²SCAN left them after a search in PBEsol, and corrected for its size", "program": "VASP 6.6.1, with our DFT code for the band gap and the permittivities, and pydefect 0.10.1 for the correction", "known_error": "This sort of defect wasn't checked systematically, but donors' levels deeper than 0.1 eV were 0.3 eV from measured ones on average, and anion vacancies' 0.5 eV."}, "notes": ["An electron that might trap itself beside it wasn't sought. Only the nearest neighbours are listed, so longer bonds may be left out.", "The remaining notes are on the crystal's structure and ground state.", "The ground state's two gaps alone don't show whether spin–orbit coupling has inverted the bands.", "Without spin–orbit coupling, the gap in r²SCAN of a compound of Pb, Bi or Po can be far wider than the real one, as it is in PbTe and Bi₂Te₃.", "With spin–orbit coupling a gap in r²SCAN is usually too narrow, unless the bands are inverted, so it needn't be nearer the real one than the gap without."], "values": {"host_band_gap_eV": 1.05, "stable_charges": [0], "transition_levels": []}, "structure": {"cell": {"a": 4.885}, "sites": [["Ca", "3c", 0, 0.5, 0.5], ["Bi", "1a", 0, 0, 0], ["N", "1b", 0.5, 0.5, 0.5]], "relaxed_in": "r²SCAN", "starting_structure": "a measured one from the Crystallography Open Database"}, "ground_state": {"method": "r²SCAN", "program": "our DFT code", "energy_above_hull_meV_per_atom": 0, "magnetic_order": "none"}, "notes_on_the_results": {"notes": ["Charges from +2 to −2 were calculated, in a supercell of 50 atoms whose images lie 10.9 Å apart. There, at one mean-value k-point, away from Γ, VASP relaxed 20 defect structures with PBEsol, and then, with r²SCAN, the best at each charge that the defect held. A relaxation stops, often at its first step in the second functional, once it is predicted to gain under 4 meV more in the first or 8 meV in the second, and that gain is counted. One that runs out of steps may have up to 50 meV left. The size correction (after Kumagai and Oba) uses a static permittivity of 24.", "VASP then ran HSE06 on two of the defect's structures and on the perfect cell, with the atoms held. Those are the states that were stable in r²SCAN or might become so, and the hybrid hasn't tested any other charge. The valence-band top is the perfect cell's highest level, moved by r²SCAN's step from its k-point to the true top, and the gap of 1.1 eV is HSE06's by our DFT code. These values leave out spin–orbit coupling, which narrows the ground state's gap by 0.34 eV.", "The defect is neutral at every Fermi level, with no level found in the gap. No positive state was found to be stable in the gap. No negative state was found to be stable in the gap (though the crossing (0/−1) lies only 0.19 eV inside the conduction band).", "Counting from the valence-band top, the study from r²SCAN's energies, in the same gap, has no level in the gap.", "At a charge of 0, it has 4 Ca at 2.43 to 2.46 Å, where Bi had 12 Ca at 3.45 Å (of which 8 Ca are now 3.67 to 4.55 Å away), and lies 1.3 Å off the site."]}, "run_times": {"this_property": ["Our DFT code, HSE06 single point (5 atoms, 128 k-points): 8 s on 16 vCPUs (AMD EPYC).", "Our DFT code, r²SCAN single point with band energies (5 atoms, 256 k-points, bands at 4 k-points): 8 s on 4 vCPUs (Intel Xeon).", "Our DFT code, r²SCAN DFPT Γ-point phonons, permittivity and Born charges with their ground state (5 atoms, 500 k-points, 2,916-point k-mesh for the density and further k-points of its own for the field's response): 59 s on 4 vCPUs (AMD EPYC 9R45).", "pydefect, finite-size charge corrections, 22 runs: 2 to 3 s each on 4 vCPUs, summing to 45 s.", "Its runs, timed or not, include those on the perfect crystal, and the semilocal search for the defect's structures."]}}